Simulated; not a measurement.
{"formula": "Pd9Ag2Sn", "space_group": "P4/mmm", "property": "orbital make-up of the electronic states", "method": {"name": "r²SCAN, with Löwdin's projections of the states", "program": "our DFT code", "known_error": "In our tests on 61 crystals, our DFT code and VASP agreed within 0.05 eV on a centre and 1 point on a share nine times in ten, but another choice of orbitals often changes a share by 10 to 60% of itself, and typically moves a centre by 0.1 eV, or by 0.3 for an early metal's d and 0.7 for a metal's p."}, "notes": ["Our DFT code projects the states on free atoms' orbitals, made orthogonal by Löwdin's method, and our own script averages over energy, so counts and shares are approximate.", "A shell's centre is the mean energy of the middle 80% of its filled states, over all its element's atoms, and its marks are the means around their 10% and 90% points. Its count includes its share of the bonds, so a formally empty shell has one too.", "Energies are from the Fermi level, and states are counted down to −12 eV, or −17 for Sn 5s and Sn 5p. A shell may have gaps between its marks, so its centre is a mean and needn't be a level. Weight in a distant band can pull a mark far out, and the centre too.", "Densities of states are of both spins, and are converged to about 5%, except beside narrow peaks and in dips. Those at the Fermi level are averaged over about 0.1 eV, so beside a steep edge they take in its tail.", "The rest of the states lies in shells that aren't named, such as most elements' outer s, or in no orbital, as between the atoms. Most metals' empty p shells aren't projected on, so their neighbours' counts and shares take in part of that weight.", "These states are calculated without spin–orbit coupling, which would split Sn 5p."], "values": {"filled_shells": {"Pd 4d": {"electrons_per_atom": 9.4, "centre_eV": -2.41, "lower_mark_eV": -4.6, "upper_mark_eV": -0.7}, "Ag 4d": {"electrons_per_atom": 9.8, "centre_eV": -4.29, "lower_mark_eV": -5.2, "upper_mark_eV": -1.9}, "Sn 5s": {"electrons_per_atom": 1.3, "centre_eV": -8.07, "lower_mark_eV": -9.6, "upper_mark_eV": -1.6}, "Sn 5p": {"electrons_per_atom": 2.4, "centre_eV": -4.31, "lower_mark_eV": -5.8, "upper_mark_eV": -1.5}}, "states_at_the_fermi_level_per_eV_per_atom": 0.85, "mean_states_per_eV_per_atom_in_ranges_from_the_fermi_level": {"−1.5 to 0 eV": 1.6, "−0.3 to 0 eV": 1.07, "0 to 0.3 eV": 0.56, "0 to 1.5 eV": 0.34}, "shares_at_the_fermi_level_percent": {"Pd 4d": 86, "Sn 5p": 2, "Ag 4d": 2, "Sn 5s": 1, "the rest": 9}, "states_at_the_fermi_level_per_eV_per_atom_of_its_element": {"Pd 4d": 0.97, "Ag 4d": 0.081, "Sn 5s": 0.14, "Sn 5p": 0.22}}, "structure": {"cell": {"a": 4.015, "c": 11.627}, "sites": [["Pd", "1a", 0, 0, 0], ["Pd", "2e", 0, 0.5, 0.5], ["Pd", "2g", 0, 0, 0.3338], ["Pd", "4i", 0, 0.5, 0.1658], ["Ag", "2h", 0.5, 0.5, 0.3341], ["Sn", "1c", 0.5, 0.5, 0]], "relaxed_in": "r²SCAN", "starting_structure": "a calculated one from the Alexandria database"}, "ground_state": {"method": "r²SCAN", "program": "our DFT code", "energy_above_hull_meV_per_atom": 25, "magnetic_order": "none"}, "notes_on_the_results": {"notes": ["Within 1.5 eV of the Fermi level the density of states, per eV and atom and averaged over about 0.1 eV, is highest (2.22) at −0.80 eV. Within 1.5 eV of the Fermi level it is lowest (0.21) at the upper end of that range."]}, "run_times": {"this_property": ["Our DFT code, r²SCAN single point with density of states (12 atoms, 243 k-points, 1,536-point k-mesh for the density of states): 45 s on 16 vCPUs (Intel Xeon)."]}}